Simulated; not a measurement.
{"material": "amorphous HfSiO₄ on monolayer WSe₂", "family": "amorphous insulators on monolayer channels", "design": {"channel": "WSe2", "host": "Hf", "guest": "Si", "share": 0.5, "nitrogen": 0}, "what": "one periodic stack of amorphous HfSiO₄ and monolayer WSe₂, with two interfaces", "formula": "Hf21W12H8O88Se24Si21", "method": "A stack is periodic, with one perfect trigonal prismatic sheet of 12 formula units between the two faces of a film of the insulator. The film was melted and quenched alone by the learned potential PET-MAD, with every mass set to 25 u, and four hydrogens on each face, which extra anions balance (two H₂O in an oxide). Restraints kept it within 21 Å, the anions apart, and each hydrogen on an anion near its face. That potential, with D3's dispersion, laid the sheet on the film and set the stack's height. Then r²SCAN+rVV10 relaxed its atoms for up to about eight steps at Γ, and r²SCAN at one other k-point lined up the sheet and the film's middle by the potentials at their atoms. The insulator's edges are medians over 6 cells of the glass alone, which PET-MAD quenched and r²SCAN relaxed. They are from PBE0 with 1/ε∞ of exact exchange, in one snapshot of PET-MAD's zero-point and 300 K vibrations. The sheet is cut from the 2H crystal, as r²SCAN+rVV10 relaxes that. Its edges are the free sheet's in HSE06, each moved as spin–orbit coupling moves r²SCAN's. The code is our DFT code, but for the crystal, the spin–orbit shifts and the glass's ε∞, which are VASP's.", "check_against_measurements": {"summary": "This method failed its check, against 20 barriers for holes by photoemission on MoS₂ and WS₂ of one or more layers. A change of insulator was 1.31 eV off (root mean square), where 0.5 was allowed and predicting no change gives 1.28. The values were 1.0 eV off, and the worst, one each of TiO₂ and ZnO, 2.5 eV. Three changes of channel on silica were 0.95 eV off, against 0.57. Six conduction edges by internal photoemission were from 0.4 eV too low to 1.4 eV too high. These figures are from before hydrogen was tethered to the anions in the melt. The channel's gap, which the barrier for electrons subtracts, is unchecked, as are the density, the permittivity and the bonds.", "properties": {}}, "caveats": ["The barriers rest on the dipoles of the film's faces, which the potential and the assumed amount of hydrogen set, and the standard errors leave that out. The potential feels no long-range field, and nothing keeps a film unpolarised. So a stack's barriers are for the film's middle, between faces whose own can differ by 2 eV. An insulator that is grown on a sheet may meet it quite differently, and its screening of the sheet's gap isn't included.", "A stack has a gap if r²SCAN gives it over 0.3 eV at its one k-point. The others are averaged in, and the mean is unsound if they are the majority.", "By our own rule, a cell is partly crystallised if its cations' strongest Bragg peak is over half a perfect crystal's. Glassy ones have 0.15 to 0.4 of it, and some lie between.", "The hybrid's gaps of these glasses can miss those of real films by about 2 eV either way. Silica's is 9.9 eV against a measured 8.9 (Afanas'ev and Stesmans, 2000).", "The quick quench leaves defects in some films, such as molecules of water, or silicon with under four anions."], "against_photoemission": "This very pair wasn't compared. In the check's SiO₂ on multilayer WSe₂, the insulator's conduction edge over the channel's valence edge is 0.41 eV below one group's measured value. This design may miss by another amount.", "this_stack": {"electron_barrier_ev": 1.84, "hole_barrier_ev": 3.957, "r2scan_gap_at_one_k_point_ev": 2.286}, "mean_of_all_stacks": {"electron_barrier_ev": 1.395, "hole_barrier_ev": 4.403, "percent_with_a_gap": 100.0}, "partly_crystallised": false, "strongest_bragg_peak_of_the_cations": 0.236, "closest_pair_across_without_hydrogen": {"atoms": "Se–O", "angstrom": 3.0}, "hydrogens_on_no_anion": 0, "oxygens_with_two_or_more_hydrogens": 1, "silicons_with_under_four_anions": 0, "quench_ps": 13.8, "structure_from_learned_potential": {"lattice_angstrom": [[11.424, 0.0, 0.0], [-5.712, 9.894, 0.0], [0.0, 0.0, 25.064]], "sites_fractional": [["W", 0.1643, 0.6772, 0.0627], ["Se", 0.8311, 0.3451, 0.9966], ["Se", 0.8321, 0.3436, 0.1295], ["W", 0.3308, 0.0104, 0.0628], ["Se", 0.9968, 0.6769, 0.9968], ["Se", 0.9992, 0.6781, 0.1297], ["W", 0.1643, 0.1773, 0.0622], ["Se", 0.8308, 0.8432, 0.9968], ["Se", 0.8325, 0.8464, 0.1301], ["W", 0.3303, 0.5097, 0.0626], ["Se", 0.9981, 0.1773, 0.9957], ["Se", 0.9987, 0.178, 0.1289], ["W", 0.4982, 0.8453, 0.0626], ["Se", 0.1645, 0.5105, 0.9961], ["Se", 0.1636, 0.5094, 0.1284], ["W", 0.4981, 0.3441, 0.0632], ["Se", 0.1635, 0.0095, 0.9967], ["Se", 0.1649, 0.0115, 0.1291], ["W", 0.6656, 0.6792, 0.0643], ["Se", 0.3326, 0.3443, 0.9958], ["Se", 0.3308, 0.343, 0.1283], ["W", 0.8322, 0.0114, 0.0626], ["Se", 0.4991, 0.6776, 0.9971], ["Se", 0.4958, 0.678, 0.1292], ["W", 0.6657, 0.178, 0.0629], ["Se", 0.3312, 0.8439, 0.9964], ["Se", 0.3311, 0.8445, 0.1287], ["W", 0.8317, 0.5111, 0.0638], ["Se", 0.4984, 0.1776, 0.9973], ["Se", 0.4977, 0.1769, 0.129], ["W", 0.9973, 0.8441, 0.0633], ["Se", 0.6651, 0.5131, 0.9989], ["Se", 0.6643, 0.5106, 0.1303], ["W", 0.9975, 0.3433, 0.0624], ["Se", 0.6655, 0.0115, 0.9961], ["Se", 0.6654, 0.0118, 0.1286], ["O", 0.2929, 0.9027, 0.4265], ["O", 0.6532, 0.4753, 0.8036], ["Si", 0.6035, 0.1924, 0.6777], ["Hf", 0.0979, 0.9097, 0.5706], ["O", 0.7476, 0.6462, 0.6649], ["Si", 0.6457, 0.0596, 0.2817], ["Si", 0.0992, 0.3403, 0.7931], ["Si", 0.5855, 0.564, 0.6613], ["O", 0.7462, 0.0793, 0.7366], ["O", 0.2936, 0.1873, 0.2597], ["O", 0.9274, 0.3561, 0.5519], ["Hf", 0.7696, 0.5456, 0.7338], ["Hf", 0.6247, 0.9138, 0.6965], ["O", 0.2969, 0.0395, 0.613], ["Hf", 0.3738, 0.9055, 0.6062], ["O", 0.2811, 0.4119, 0.2416], ["Hf", 0.884, 0.8448, 0.6947], ["O", 0.0592, 0.4508, 0.8139], ["O", 0.1971, 0.73, 0.7189], ["Si", 0.3474, 0.6149, 0.3897], ["O", 0.5206, 0.2487, 0.6426], ["O", 0.4457, 0.7369, 0.3462], ["O", 0.2829, 0.2385, 0.7311], ["O", 0.8871, 0.4765, 0.7554], ["O", 0.433, 0.5412, 0.4068], ["Si", 0.9499, 0.244, 0.2947], ["O", 0.7513, 0.0375, 0.5429], ["Si", 0.4089, 0.6802, 0.7798], ["O", 0.7728, 0.9104, 0.8463], ["Hf", 0.3923, 0.3088, 0.3947], ["O", 0.1213, 0.5242, 0.4889], ["Si", 0.724, 0.4933, 0.8631], ["O", 0.9921, 0.0237, 0.7373], ["O", 0.4052, 0.2581, 0.5494], ["O", 0.2466, 0.2268, 0.4658], ["Si", 0.1108, 0.2182, 0.4992], ["O", 0.0366, 0.0705, 0.5264], ["O", 0.1505, 0.7963, 0.6215], ["Si", 0.0852, 0.6897, 0.6716], ["O", 0.4104, 0.7864, 0.6545], ["O", 0.868, 0.4963, 0.8588], ["O", 0.2374, 0.0113, 0.5125], ["Si", 0.9844, 0.3808, 0.4914], ["O", 0.877, 0.6996, 0.4183], ["O", 0.0371, 0.5377, 0.6514], ["O", 0.0733, 0.6906, 0.8112], ["Hf", 0.3498, 0.4336, 0.5748], ["O", 0.3589, 0.7198, 0.4356], ["O", 0.9201, 0.5633, 0.3383], ["Si", 0.3756, 0.6351, 0.6685], ["O", 0.3324, 0.0296, 0.8869], ["O", 0.4328, 0.5293, 0.5087], ["O", 0.6304, 0.3659, 0.9014], ["O", 0.5354, 0.6736, 0.6689], ["Hf", 0.7041, 0.7291, 0.8201], ["O", 0.3554, 0.9534, 0.3316], ["O", 0.3014, 0.928, 0.7885], ["O", 0.2016, 0.5188, 0.3658], ["O", 0.045, 0.7556, 0.5137], ["O", 0.5671, 0.1365, 0.2609], ["Hf", 0.4073, 0.3781, 0.7793], ["Hf", 0.883, 0.0114, 0.5841], ["Si", 0.3384, 0.1626, 0.4964], ["O", 0.4114, 0.2414, 0.8242], ["O", 0.0742, 0.3064, 0.728], ["O", 0.0058, 0.4084, 0.2776], ["Si", 0.2393, 0.9459, 0.3738], ["Hf", 0.0057, 0.4609, 0.3708], ["O", 0.2801, 0.259, 0.6292], ["O", 0.9674, 0.7139, 0.6942], ["O", 0.7692, 0.9069, 0.6467], ["O", 0.2881, 0.5242, 0.6253], ["Hf", 0.4722, 0.9114, 0.3963], ["Hf", 0.1963, 0.722, 0.4827], ["O", 0.0321, 0.9833, 0.6377], ["O", 0.5212, 0.302, 0.3444], ["O", 0.2886, 0.6664, 0.2394], ["O", 0.012, 0.26, 0.4677], ["O", 0.4994, 0.6207, 0.8068], ["O", 0.5476, 0.0341, 0.6631], ["O", 0.5536, 0.472, 0.7152], ["O", 0.4585, 0.2032, 0.4537], ["O", 0.6728, 0.7055, 0.4717], ["O", 0.2767, 0.102, 0.3694], ["O", 0.9778, 0.1903, 0.6297], ["O", 0.6191, 0.0281, 0.3449], ["Si", 0.2285, 0.2789, 0.2802], ["O", 0.6861, 0.2192, 0.5044], ["Hf", 0.4675, 0.7266, 0.2665], ["O", 0.2806, 0.3291, 0.3402], ["O", 0.0858, 0.8443, 0.3555], ["O", 0.5047, 0.8312, 0.7584], ["O", 0.5152, 0.0235, 0.5574], ["Hf", 0.8405, 0.6998, 0.4962], ["Si", 0.9831, 0.6926, 0.3791], ["O", 0.736, 0.6344, 0.8822], ["Si", 0.3809, 0.2026, 0.6128], ["Hf", 0.8549, 0.0414, 0.7861], ["O", 0.5852, 0.9146, 0.2506], ["O", 0.0817, 0.6512, 0.4109], ["Si", 0.6349, 0.0615, 0.5162], ["Hf", 0.9392, 0.3469, 0.6294], ["O", 0.8393, 0.7173, 0.7712], ["Si", 0.9736, 0.5261, 0.8102], ["O", 0.5659, 0.4495, 0.4398], ["O", 0.1695, 0.3278, 0.545], ["O", 0.9366, 0.2626, 0.3571], ["O", 0.6062, 0.1277, 0.8527], ["Hf", 0.6858, 0.3598, 0.4644], ["Si", 0.5357, 0.5694, 0.4603], ["Hf", 0.4201, 0.146, 0.2991], ["O", 0.5302, 0.4859, 0.6074], ["O", 0.7605, 0.289, 0.6597], ["O", 0.9948, 0.2014, 0.8233], ["Si", 0.2201, 0.7665, 0.7825], ["O", 0.8891, 0.8329, 0.5585], ["O", 0.0633, 0.2061, 0.2769], ["O", 0.5818, 0.9835, 0.4591], ["O", 0.5687, 0.2029, 0.7395], ["O", 0.736, 0.8442, 0.7441], ["O", 0.3056, 0.7797, 0.5463], ["O", 0.2982, 0.6976, 0.8133], ["O", 0.7589, 0.5075, 0.5135], ["O", 0.3292, 0.5806, 0.7287], ["O", 0.5463, 0.6113, 0.2534], ["Hf", 0.1205, 0.1809, 0.6877], ["O", 0.8067, 0.1466, 0.2663], ["Hf", 0.4604, 0.108, 0.8039], ["O", 0.8847, 0.3931, 0.4428], ["O", 0.2545, 0.3922, 0.8096], ["H", 0.9481, 0.4278, 0.2558], ["H", 0.3782, 0.458, 0.2361], ["H", 0.6285, 0.6176, 0.2408], ["H", 0.2216, 0.5713, 0.2402], ["H", 0.3156, 0.104, 0.8916], ["H", 0.5957, 0.0631, 0.8795], ["H", 0.6293, 0.2832, 0.8907], ["H", 0.2471, 0.9533, 0.8761]]}, "structure_after_r2scan": {"lattice_angstrom": [[11.424, 0.0, 0.0], [-5.712, 9.894, 0.0], [0.0, 0.0, 25.064]], "sites_fractional": [["W", 0.1446, 0.6913, 0.0668], ["Se", 0.8117, 0.3586, 0.9997], ["Se", 0.8115, 0.3577, 0.1331], ["W", 0.3109, 0.0241, 0.0664], ["Se", 0.9779, 0.6911, 0.9998], ["Se", 0.978, 0.6913, 0.1334], ["W", 0.144, 0.1911, 0.0657], ["Se", 0.8102, 0.8568, 0.9999], ["Se", 0.8123, 0.8595, 0.1338], ["W", 0.3107, 0.5241, 0.0666], ["Se", 0.9773, 0.1908, 0.999], ["Se", 0.9782, 0.1912, 0.1328], ["W", 0.4774, 0.8591, 0.067], ["Se", 0.1447, 0.5248, 0.9997], ["Se", 0.1427, 0.5227, 0.1327], ["W", 0.478, 0.358, 0.0662], ["Se", 0.1438, 0.0235, 0.9997], ["Se", 0.1441, 0.0249, 0.1327], ["W", 0.6451, 0.6924, 0.0677], ["Se", 0.3118, 0.3586, 0.9992], ["Se", 0.3106, 0.3561, 0.1319], ["W", 0.8116, 0.0246, 0.0662], ["Se", 0.4786, 0.6921, 0.0008], ["Se", 0.4767, 0.6921, 0.1337], ["W", 0.6447, 0.1921, 0.0662], ["Se", 0.3111, 0.8573, 0.0], ["Se", 0.3107, 0.8588, 0.1337], ["W", 0.8116, 0.5248, 0.0666], ["Se", 0.4771, 0.191, 0.9999], ["Se", 0.4776, 0.1913, 0.133], ["W", 0.977, 0.8573, 0.0666], ["Se", 0.6446, 0.527, 0.0009], ["Se", 0.6447, 0.5238, 0.1335], ["W", 0.9774, 0.357, 0.066], ["Se", 0.6441, 0.0245, 0.9997], ["Se", 0.6459, 0.0269, 0.1326], ["O", 0.2989, 0.8982, 0.4251], ["O", 0.6595, 0.4734, 0.8028], ["Si", 0.608, 0.1866, 0.6776], ["Hf", 0.1041, 0.9058, 0.569], ["O", 0.7527, 0.6425, 0.6639], ["Si", 0.6481, 0.0537, 0.2799], ["Si", 0.1045, 0.3381, 0.7908], ["Si", 0.5909, 0.5594, 0.6601], ["O", 0.7522, 0.075, 0.734], ["O", 0.3007, 0.1933, 0.2591], ["O", 0.9317, 0.3484, 0.5514], ["Hf", 0.7746, 0.5423, 0.7332], ["Hf", 0.6301, 0.9082, 0.6949], ["O", 0.3031, 0.0352, 0.612], ["Hf", 0.3797, 0.9013, 0.6053], ["O", 0.3038, 0.4295, 0.249], ["Hf", 0.8904, 0.8407, 0.6935], ["O", 0.0646, 0.4481, 0.812], ["O", 0.2015, 0.7238, 0.7177], ["Si", 0.3555, 0.6121, 0.387], ["O", 0.5263, 0.2443, 0.6421], ["O", 0.4501, 0.7319, 0.3428], ["O", 0.2883, 0.2381, 0.7294], ["O", 0.8919, 0.4731, 0.7542], ["O", 0.4431, 0.5399, 0.4045], ["Si", 0.9531, 0.2414, 0.2927], ["O", 0.7589, 0.0324, 0.5398], ["Si", 0.4137, 0.6748, 0.7785], ["O", 0.7778, 0.9086, 0.844], ["Hf", 0.3988, 0.3036, 0.3933], ["O", 0.1257, 0.5187, 0.4888], ["Si", 0.7302, 0.4933, 0.8628], ["O", 0.9982, 0.0206, 0.7355], ["O", 0.4128, 0.2534, 0.5482], ["O", 0.2528, 0.2211, 0.4651], ["Si", 0.1173, 0.2124, 0.4983], ["O", 0.0451, 0.0652, 0.5263], ["O", 0.156, 0.7918, 0.6203], ["Si", 0.0902, 0.6849, 0.6702], ["O", 0.4152, 0.7813, 0.653], ["O", 0.872, 0.4919, 0.8577], ["O", 0.2458, 0.0062, 0.5117], ["Si", 0.9895, 0.3745, 0.4909], ["O", 0.8828, 0.6925, 0.4188], ["O", 0.0415, 0.5331, 0.6497], ["O", 0.0783, 0.6868, 0.8102], ["Hf", 0.3562, 0.4286, 0.5733], ["O", 0.365, 0.7146, 0.4338], ["O", 0.9247, 0.5591, 0.338], ["Si", 0.3807, 0.6302, 0.6672], ["O", 0.3316, 0.0229, 0.885], ["O", 0.4371, 0.5199, 0.5062], ["O", 0.634, 0.3712, 0.9028], ["O", 0.5406, 0.6689, 0.6678], ["Hf", 0.7095, 0.7271, 0.8188], ["O", 0.3596, 0.9493, 0.3298], ["O", 0.3065, 0.9236, 0.7863], ["O", 0.2072, 0.5137, 0.3656], ["O", 0.0516, 0.7511, 0.5127], ["O", 0.5705, 0.132, 0.259], ["Hf", 0.4135, 0.3761, 0.7785], ["Hf", 0.8882, 0.0063, 0.5827], ["Si", 0.3455, 0.1577, 0.4952], ["O", 0.4171, 0.2395, 0.8227], ["O", 0.0797, 0.304, 0.7254], ["O", 0.0033, 0.4055, 0.2772], ["Si", 0.2451, 0.9416, 0.3725], ["Hf", 0.0119, 0.4565, 0.369], ["O", 0.2864, 0.2546, 0.6274], ["O", 0.9725, 0.7094, 0.6928], ["O", 0.7744, 0.9017, 0.6448], ["O", 0.2942, 0.5192, 0.6237], ["Hf", 0.4768, 0.9059, 0.3935], ["Hf", 0.2034, 0.7168, 0.4816], ["O", 0.0383, 0.979, 0.6364], ["O", 0.5248, 0.2957, 0.342], ["O", 0.2801, 0.6705, 0.2433], ["O", 0.0178, 0.2541, 0.4671], ["O", 0.5042, 0.6151, 0.8052], ["O", 0.5522, 0.0288, 0.6619], ["O", 0.5583, 0.4676, 0.7139], ["O", 0.4652, 0.1985, 0.4524], ["O", 0.6792, 0.6987, 0.4721], ["O", 0.2824, 0.0975, 0.3684], ["O", 0.9823, 0.1848, 0.6282], ["O", 0.6234, 0.0268, 0.3436], ["Si", 0.2364, 0.2843, 0.2812], ["O", 0.6902, 0.2127, 0.503], ["Hf", 0.4628, 0.7171, 0.2615], ["O", 0.2771, 0.3197, 0.3431], ["O", 0.0905, 0.8397, 0.3553], ["O", 0.511, 0.8257, 0.757], ["O", 0.5225, 0.0152, 0.5564], ["Hf", 0.8468, 0.6932, 0.4966], ["Si", 0.9889, 0.6876, 0.3788], ["O", 0.7462, 0.6369, 0.8803], ["Si", 0.3876, 0.1983, 0.6116], ["Hf", 0.861, 0.0384, 0.7841], ["O", 0.5849, 0.9066, 0.2507], ["O", 0.088, 0.6461, 0.4103], ["Si", 0.6402, 0.0545, 0.514], ["Hf", 0.944, 0.3413, 0.6293], ["O", 0.8452, 0.7148, 0.77], ["Si", 0.9778, 0.5223, 0.8092], ["O", 0.5734, 0.4444, 0.4382], ["O", 0.1752, 0.3216, 0.5443], ["O", 0.944, 0.2587, 0.3557], ["O", 0.6076, 0.1274, 0.854], ["Hf", 0.6926, 0.3554, 0.4639], ["Si", 0.5424, 0.5641, 0.4584], ["Hf", 0.4229, 0.1419, 0.296], ["O", 0.5364, 0.4812, 0.606], ["O", 0.7651, 0.2831, 0.659], ["O", 0.0002, 0.1987, 0.8206], ["Si", 0.2248, 0.7619, 0.7813], ["O", 0.8947, 0.8278, 0.5579], ["O", 0.0725, 0.214, 0.2732], ["O", 0.5856, 0.9767, 0.4571], ["O", 0.5719, 0.1955, 0.7392], ["O", 0.7418, 0.8405, 0.7422], ["O", 0.3108, 0.7751, 0.5454], ["O", 0.3037, 0.6934, 0.8119], ["O", 0.7656, 0.5009, 0.5138], ["O", 0.3341, 0.5754, 0.7272], ["O", 0.5556, 0.6115, 0.2536], ["Hf", 0.1259, 0.1764, 0.686], ["O", 0.8098, 0.1405, 0.2653], ["Hf", 0.463, 0.1031, 0.8047], ["O", 0.8906, 0.3874, 0.4421], ["O", 0.2595, 0.3899, 0.8074], ["H", 0.949, 0.428, 0.2546], ["H", 0.3992, 0.4624, 0.241], ["H", 0.6452, 0.6322, 0.2445], ["H", 0.2065, 0.5789, 0.2398], ["H", 0.3236, 0.0988, 0.8973], ["H", 0.6118, 0.0698, 0.881], ["H", 0.628, 0.2856, 0.8932], ["H", 0.2408, 0.9526, 0.8766]]}, "definitions": "The barrier for holes is the channel's valence edge less the insulator's, and that for electrons is the insulator's conduction edge less the channel's. By our own rule, the glass's valence edge passes over one filled level for every 20 anions, which in oxides usually puts it 0.2 to 0.7 eV under the highest, and with nitrogen can put it further. Its conduction edge passes over up to as many empty levels that are spread over fewer than ten atoms.", "run_times": ["r²SCAN and HSE06 on the channel in our DFT code, 2 runs (3 to 12 atoms): 24 to 45 s each on 16 vCPUs (AMD EPYC, Intel Xeon).", "melt, quench and vibrations of the glass with PET-MAD, 6 runs (108 atoms): 848 to 2,033 s each on 4 vCPUs (AMD EPYC, Intel Xeon).", "r²SCAN relaxation of the glass in our DFT code, 6 runs (108 atoms): 125 to 521 s each on 16 vCPUs (AMD EPYC, Intel Xeon).", "levels of the glass in our DFT code, once with HSE06 and twice with dielectric-dependent PBE0, 6 runs (108 atoms): 339 to 556 s each on 16 vCPUs (AMD EPYC).", "melt and quench of the film with PET-MAD, 16 runs (138 atoms): 853 to 2,186 s each on 4 vCPUs (AMD EPYC, Intel Xeon).", "relaxation of the sheet on the film with PET-MAD and D3, 16 runs (174 atoms): 344 to 822 s each on 4 vCPUs (AMD EPYC).", "r²SCAN+rVV10 relaxation of the stack in our DFT code, 16 runs (174 atoms): 112 to 174 s each on 16 vCPUs (AMD EPYC)."]}